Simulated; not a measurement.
{"formula": "Ba2CaPd3O6", "space_group": "Fmmm", "property": "surface energy and band edges", "of": {"face": "(0 0 1)", "termination": "half a plane of Ba, with 2 O at 0.83 Å beneath it as cut"}, "method": {"name": "r²SCAN on a slab, with HSE06 for the band edges that are marked so", "program": "dft", "known_error": "In our tests on ten faces, ionisation energies were on average 0.4 eV off in HSE06 and 0.8 in r²SCAN, and up to 1.1 and 1.7 too low (MgO), and seven faces' affinities 0.3 and 0.4 eV off on average, and up to 0.9 and 1.2; the surface energy is untested."}, "notes": ["The band edges are the crystal's own, and leave out the face's states in the gap.", "The cut leaves half of one plane on each side, and a face that ends in a whole plane can have very different values.", "The cut breaks 15.9 Ba–O (2.76 to 2.79 Å) and 8.0 Ca–O (2.43 Å) bonds per nm², for the two new faces together.", "The slab is bare and stoichiometric. A learned potential (PET-OMat) chose its cut and starting positions, from which r²SCAN relaxed it, with its middle held. A reconstruction may have been missed.", "The remaining notes are on the crystal's structure and ground state.", "In our tests on compounds of Rh, Ir, Pd, Pt or Au with oxygen or a halogen, the gap in r²SCAN was typically 30 to 50% narrower than HSE06's, which may itself be too wide."], "caution": "Some of these results are doubtful; see the notes after them.", "structure": {"cell": {"a": 8.768, "b": 11.472, "c": 15.015}, "sites": [["Ba", "8f", 0.25, 0.25, 0.25], ["Ba", "8h", 0, 0.2319, 0], ["Ca", "8i", 0, 0, 0.3291], ["Pd", "8g", 0.3257, 0, 0], ["Pd", "16n", 0.1584, 0, 0.1516], ["O", "16m", 0, 0.1175, 0.1947], ["O", "32p", 0.1875, 0.1171, 0.3986]], "relaxed_in": "r²SCAN", "starting_structure": "a measured one from the Crystallography Open Database", "slab": {"atoms": 144, "thickness_A": 22.5, "surface_cell": {"a": 8.77, "b": 11.47, "gamma": 90.0}}}, "values": {"surface_energy_J_per_m2": 1.15, "ionisation_energy_eV": 2.33, "electron_affinity_eV": 0.62, "ionisation_energy_hse06_eV": 2.93, "electron_affinity_hse06_eV": -0.13, "gap_at_face_eV": 1.37, "empty_surface_states_below_conduction_bottom_eV": 0.33, "tensile_surface_stress_averaged_over_directions_N_per_m": -0.6, "outer_atoms_move_out_from_slab_middle_A": {"Ba": -0.33}}, "ground_state": {"method": "r²SCAN", "program": "dft", "energy_above_hull_meV_per_atom": 0, "magnetic_order": "none"}, "notes_on_the_results": {"notes": ["The lowest of the face's empty states lies only 0.95 eV under the vacuum level, and so may reach well outside the face.", "The surface stress isn't converged with thickness: a thinner slab gives -0.9 N/m."]}, "run_times": {"this_property": ["The learned potential PET-OMat, first guess at the structure, which DFT may not use (24 atoms): 11 s on 4 vCPUs (AMD EPYC).", "The learned potential PET-OMat, screening and relaxations of candidate slabs, 3 runs (at most 128 atoms): from 2.5 min (1 face) to 7.0 min (13 faces) on 16 vCPUs (AMD EPYC), summing to 13 min.", "r²SCAN relaxation in a fixed cell, 6 runs (cell with vacuum): from 13 s (48 atoms, 4 k-points, 5 steps) to 94 s (144 atoms, 4 k-points, 5 steps) on 16 vCPUs, summing to 5.9 min.", "r²SCAN single point, 9 runs: from 14 s (48 atoms, 4 k-points, cell with vacuum) to 71 s (96 atoms, 6 k-points, cell with vacuum) on 16 vCPUs, summing to 5.5 min.", "r²SCAN single point, 3 runs: from 14 s (24 atoms, 45 k-points) to 35 s (48 atoms, 4 k-points, cell with vacuum) on 4 vCPUs (Intel Xeon), summing to 65 s.", "r²SCAN single point with band energies, 3 runs (cell with vacuum): from 45 s (72 atoms, 9 k-points, bands at 20 k-points) to 4.7 min (144 atoms, 6 k-points, bands at 14 k-points) on 16 vCPUs, summing to 6.7 min.", "r²SCAN single point with band energies, 2 runs (24 atoms, bands at 1 k-point): 12 s (3×3×3 k-mesh) and 31 s (32 k-points) on 4 vCPUs (Intel Xeon).", "HSE06 single point with band energies (24 atoms, 32 k-points, bands at 5 k-points): 54 s on 16 vCPUs (AMD EPYC).", "HSE06 single point, 3 runs (4 k-points, cell with vacuum): from 78 s (48 atoms) to 6.8 min (96 atoms) on 16 vCPUs (Intel Xeon), summing to 9.4 min.", "Together these used 11 vCPU-hours.", "These runs were for 3 cuts of its faces together."]}}